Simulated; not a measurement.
{"formula": "Rb2CuCl4", "space_group": "I4/mmm", "property": "the elastic constants, and the bulk, shear and Young's moduli", "method": {"name": "small strains, starting from the crystal as relaxed in LDA", "program": "our DFT code", "run_in": "LDA", "as_run": ["Our DFT code strained the relaxed crystal, in LDA."], "in_general": "The cell is strained slightly along each independent direction, its atoms are relaxed, and the elastic constants are read from the stresses, in the ground state's own method and magnetic order. The moduli are Hill's means for a dense polycrystal at 0 K. They say how a perfect crystal gives at first, and nothing of when it yields or breaks. Our DFT code, VASP or ABINIT gives the forces and stresses, and our own scripts fit the constants to them. Outside our DFT code they also relax the atoms, and they correct VASP's stress for its cutoff.", "caveats": ["The ground state's runs didn't search the filling of the open d or f shell, so a state of lower energy, perhaps with a gap, may have been missed."]}, "notes": ["Our DFT code strained the relaxed crystal, in LDA."], "caution": "Some of these results are doubtful; see the notes after them.", "structure": {"cell": {"a": 4.732, "c": 15.429}, "sites": [["Rb", "4e", 0, 0, 0.3581], ["Cu", "2a", 0, 0, 0], ["Cl", "4c", 0, 0.5, 0], ["Cl", "4e", 0, 0, 0.1523]], "relaxed_in": "LDA", "starting_structure": "a measured one from the Crystallography Open Database"}, "values": {"bulk_modulus_in_GPa": 31, "shear_modulus_in_GPa": 11, "Young's_modulus_in_GPa": 29}, "notes_on_the_results": {"notes": ["Elastic constants in GPa (atoms relaxed under strains of about 2%, x along a and y in the plane of a and b, averaged over magnetic domains): C₁₁ = 50.5, C₁₂ = 15.0, C₁₃ = 23.0, C₃₃ = 56.2, C₄₄ = 5.5, C₆₆ = 18.3.", "A polycrystal, by Hill's mean: bulk modulus 30.8 GPa, shear modulus 10.7 GPa, Young's modulus 28.8 GPa, Poisson's ratio 0.34.", "A strain moves atoms by up to 0.09 Å, so a constant may depend on the strain's size."]}, "run_times": {"this_calculation": ["Our DFT code, LDA relaxation in a fixed cell for the elastic constants, 9 runs (28 atoms, 168 k-points, spin-polarised): from 74 s (3 steps) to 6.7 min (6 steps) on 16 vCPUs, summing to 26 min.", "Our DFT code, LDA single point for the elastic constants (28 atoms, 168 k-points, spin-polarised): 49 s on 16 vCPUs (AMD EPYC).", "Together these used 7.2 vCPU-hours."]}}